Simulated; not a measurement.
{"material": "amorphous Sc₀.₇Si₀.₃O₁.₆₅ on GaN", "family": "amorphous insulators on GaN and silicon carbide", "design": {"channel": "GaN", "host": "Sc", "guest": "Si", "share": 0.3, "nitrogen": 0}, "what": "one periodic stack of amorphous Sc₀.₇Si₀.₃O₁.₆₅ and GaN(0001), with two interfaces", "formula": "Ga120Sc30H18N120O80Si13", "method": "Quenched from the melt with the learned potential PET-MAD, and partly relaxed in r²SCAN with the channel's inner planes held. The barriers use this stack's line-up, HSE06 edges for the channel, and dielectric-dependent PBE0 edges for the vibrating glass. The channel is two mirrored halves, whose backs are capped with hydrogen and face each other across a gap.", "check_against_measurements": {"summary": "Barriers for holes were compared with 18 photoemission values from three groups, mostly of simple oxides on GaN. A change of insulator within one group's values was 0.63 eV off, against 1.03 eV for predicting no change, but among the metal oxides alone it was hardly better than predicting no change. Barriers for electrons failed the same check (1.6 eV off, no better than no change), and oxynitrides, the interface's own dipole and the other properties are unchecked.", "properties": {"barrier for holes": {"bar": "missed, with an error in a change of 0.63 eV, where 0.5 was allowed and predicting no change gives 1.03", "least_change_taken_as_resolved": "0.65 eV"}}, "failed": {"barrier for electrons": "an error in a change of 1.63 eV, against a bar of 0.50 and 1.60 for predicting no change"}}, "known_limit": "Against 12 measured cases on GaN and SiC, ten of this method's conduction edges were within about 0.8 eV, as often high as low. MgO's was about 3 eV too low, and that of an oxide of Al and Ti 1.5 eV too high. So a change in the barrier for electrons between insulators was no better than predicting none.", "caveats": ["By our own rule, a cell is partly crystallised if its cations' strongest Bragg peak is over half a perfect crystal's. Glassy ones have 0.15 to 0.4 of it, and some lie between.", "The hybrid's gaps of these glasses can miss those of real films by about 2 eV either way. Silica's is 9.9 eV against a measured 8.9 (Afanas'ev and Stesmans, 2000), and MgO's barriers on GaN are 2.3 eV for holes and 0.1 for electrons, against a measured 1.2 and 2.8 (Supardan and colleagues, 2019)."], "quench_ps": 14.1, "partly_crystallised": false, "strongest_bragg_peak_of_the_cations": 0.295, "barriers_ev": {"electrons": 2.892, "holes": 0.793}, "r2scan_gap_at_one_k_point_ev": 2.141, "largest_force_left_ev_angstrom": 0.034, "structure_from_learned_potential": {"lattice_angstrom": [[9.567, 5.524, 0.0], [-9.567, 5.524, 0.0], [0.0, 0.0, 46.383]], "sites_fractional": [["Ga", 0.0046, 0.5027, 0.6035], ["Ga", 0.166, 0.8326, 0.604], ["Ga", 0.9944, 1.0, 0.6102], ["Ga", 0.1655, 0.3369, 0.6066], ["Ga", 0.3341, 0.6678, 0.6037], ["Ga", 0.3325, 0.163, 0.6048], ["Ga", 0.4981, 0.4925, 0.6028], ["Ga", 0.6643, 0.8291, 0.6041], ["Ga", 0.4978, 0.9984, 0.6058], ["Ga", 0.6676, 0.3305, 0.6005], ["Ga", 0.8332, 0.668, 0.6042], ["Ga", 0.829, 0.166, 0.6064], ["N", 0.1689, 0.6682, 0.5896], ["N", 0.3327, 0.9993, 0.5907], ["N", 0.1643, 0.1671, 0.5943], ["N", 0.3327, 0.4977, 0.5915], ["N", 0.4996, 0.8329, 0.5908], ["N", 0.4971, 0.3279, 0.5892], ["N", 0.664, 0.6615, 0.5905], ["N", 0.8314, 0.9994, 0.5926], ["N", 0.6644, 0.1612, 0.5903], ["N", 0.8366, 0.5015, 0.5909], ["N", 0.999, 0.8384, 0.5919], ["N", 0.9987, 0.332, 0.5915], ["Ga", 0.1672, 0.6673, 0.5482], ["Ga", 0.3338, 0.0, 0.5489], ["Ga", 0.1656, 0.1662, 0.5503], ["Ga", 0.3327, 0.4993, 0.5489], ["Ga", 0.5, 0.8336, 0.5489], ["Ga", 0.4989, 0.3322, 0.5478], ["Ga", 0.6665, 0.6662, 0.5485], ["Ga", 0.834, 0.0003, 0.55], ["Ga", 0.6665, 0.1645, 0.5486], ["Ga", 0.8346, 0.5011, 0.5485], ["Ga", 0.0001, 0.8353, 0.5496], ["Ga", 0.9997, 0.3327, 0.5492], ["N", 0.0, 0.5, 0.5351], ["N", 0.1667, 0.8333, 0.5351], ["N", 0.0, 0.0, 0.5351], ["N", 0.1667, 0.3333, 0.5351], ["N", 0.3333, 0.6667, 0.5351], ["N", 0.3333, 0.1667, 0.5351], ["N", 0.5, 0.5, 0.5351], ["N", 0.6667, 0.8333, 0.5351], ["N", 0.5, 0.0, 0.5351], ["N", 0.6667, 0.3333, 0.5351], ["N", 0.8333, 0.6667, 0.5351], ["N", 0.8333, 0.1667, 0.5351], ["Ga", 0.0, 0.5, 0.4929], ["Ga", 0.1667, 0.8333, 0.4929], ["Ga", 0.0, 0.0, 0.4929], ["Ga", 0.1667, 0.3333, 0.4929], ["Ga", 0.3333, 0.6667, 0.4929], ["Ga", 0.3333, 0.1667, 0.4929], ["Ga", 0.5, 0.5, 0.4929], ["Ga", 0.6667, 0.8333, 0.4929], ["Ga", 0.5, 0.0, 0.4929], ["Ga", 0.6667, 0.3333, 0.4929], ["Ga", 0.8333, 0.6667, 0.4929], ["Ga", 0.8333, 0.1667, 0.4929], ["N", 0.1667, 0.6667, 0.4791], ["N", 0.3333, 1.0, 0.4791], ["N", 0.1667, 0.1667, 0.4791], ["N", 0.3333, 0.5, 0.4791], ["N", 0.5, 0.8333, 0.4791], ["N", 0.5, 0.3333, 0.4791], ["N", 0.6667, 0.6667, 0.4791], ["N", 0.8333, 1.0, 0.4791], ["N", 0.6667, 0.1667, 0.4791], ["N", 0.8333, 0.5, 0.4791], ["N", 0.0, 0.8333, 0.4791], ["N", 1.0, 0.3333, 0.4791], ["Ga", 0.1667, 0.6667, 0.4369], ["Ga", 0.3333, 1.0, 0.4369], ["Ga", 0.1667, 0.1667, 0.4369], ["Ga", 0.3333, 0.5, 0.4369], ["Ga", 0.5, 0.8333, 0.4369], ["Ga", 0.5, 0.3333, 0.4369], ["Ga", 0.6667, 0.6667, 0.4369], ["Ga", 0.8333, 1.0, 0.4369], ["Ga", 0.6667, 0.1667, 0.4369], ["Ga", 0.8333, 0.5, 0.4369], ["Ga", 0.0, 0.8333, 0.4369], ["Ga", 1.0, 0.3333, 0.4369], ["N", 0.0, 0.5, 0.4231], ["N", 0.1667, 0.8333, 0.4231], ["N", 0.0, 0.0, 0.4231], ["N", 0.1667, 0.3333, 0.4231], ["N", 0.3333, 0.6667, 0.4231], ["N", 0.3333, 0.1667, 0.4231], ["N", 0.5, 0.5, 0.4231], ["N", 0.6667, 0.8333, 0.4231], ["N", 0.5, 0.0, 0.4231], ["N", 0.6667, 0.3333, 0.4231], ["N", 0.8333, 0.6667, 0.4231], ["N", 0.8333, 0.1667, 0.4231], ["Ga", 0.0, 0.5, 0.3809], ["Ga", 0.1667, 0.8333, 0.3809], ["Ga", 0.0, 0.0, 0.3809], ["Ga", 0.1667, 0.3333, 0.3809], ["Ga", 0.3333, 0.6667, 0.3809], ["Ga", 0.3333, 0.1667, 0.3809], ["Ga", 0.5, 0.5, 0.3809], ["Ga", 0.6667, 0.8333, 0.3809], ["Ga", 0.5, 0.0, 0.3809], ["Ga", 0.6667, 0.3333, 0.3809], ["Ga", 0.8333, 0.6667, 0.3809], ["Ga", 0.8333, 0.1667, 0.3809], ["N", 0.1667, 0.6667, 0.3671], ["N", 0.3333, 1.0, 0.3671], ["N", 0.1667, 0.1667, 0.3671], ["N", 0.3333, 0.5, 0.3671], ["N", 0.5, 0.8333, 0.3671], ["N", 0.5, 0.3333, 0.3671], ["N", 0.6667, 0.6667, 0.3671], ["N", 0.8333, 1.0, 0.3671], ["N", 0.6667, 0.1667, 0.3671], ["N", 0.8333, 0.5, 0.3671], ["N", 0.0, 0.8333, 0.3671], ["N", 1.0, 0.3333, 0.3671], ["H", 0.3333, 1.0, 0.3451], ["H", 0.1667, 0.1667, 0.3451], ["H", 0.3333, 0.5, 0.3451], ["H", 0.5, 0.8333, 0.3451], ["H", 0.6667, 0.6667, 0.3451], ["H", 0.6667, 0.1667, 0.3451], ["H", 0.8333, 0.5, 0.3451], ["H", 0.0, 0.8333, 0.3451], ["H", 1.0, 0.3333, 0.3451], ["Ga", 0.0004, 0.4942, 0.0028], ["Ga", 0.1665, 0.8315, 0.003], ["Ga", 0.0035, 0.001, 0.9989], ["Ga", 0.1646, 0.33, 1.0], ["Ga", 0.3303, 0.6694, 0.9978], ["Ga", 0.3334, 0.1623, 0.0], ["Ga", 0.5011, 0.5002, 0.0065], ["Ga", 0.6701, 0.8375, 0.9975], ["Ga", 0.5041, 0.0024, 0.0012], ["Ga", 0.6724, 0.3366, 0.9986], ["Ga", 0.8375, 0.6703, 0.9972], ["Ga", 0.8335, 0.1647, 0.0027], ["N", 0.1653, 0.6628, 0.0149], ["N", 0.3357, 0.9985, 0.0151], ["N", 0.1696, 0.1668, 0.0135], ["N", 0.3332, 0.5017, 0.0122], ["N", 0.5009, 0.8311, 0.0127], ["N", 0.5018, 0.3327, 0.0133], ["N", 0.6692, 0.6688, 0.0123], ["N", 0.8361, 0.9981, 0.0141], ["N", 0.6702, 0.1721, 0.015], ["N", 0.8352, 0.504, 0.0131], ["N", 0.9987, 0.8329, 0.0141], ["N", 0.0013, 0.3299, 0.0161], ["Ga", 0.1668, 0.6662, 0.0565], ["Ga", 0.334, 0.9999, 0.0566], ["Ga", 0.1665, 0.1661, 0.0556], ["Ga", 0.3315, 0.5005, 0.056], ["Ga", 0.5003, 0.8328, 0.0552], ["Ga", 0.5004, 0.3314, 0.0564], ["Ga", 0.6694, 0.6694, 0.0559], ["Ga", 0.8341, 0.9994, 0.0559], ["Ga", 0.6673, 0.1678, 0.0565], ["Ga", 0.8332, 0.5009, 0.0555], ["Ga", 0.9993, 0.8333, 0.0559], ["Ga", 0.0, 0.3326, 0.0571], ["N", 0.0, 0.5, 0.0698], ["N", 0.1667, 0.8333, 0.0698], ["N", 0.0, 0.0, 0.0698], ["N", 0.1667, 0.3333, 0.0698], ["N", 0.3333, 0.6667, 0.0698], ["N", 0.3333, 0.1667, 0.0698], ["N", 0.5, 0.5, 0.0698], ["N", 0.6667, 0.8333, 0.0698], ["N", 0.5, 0.0, 0.0698], ["N", 0.6667, 0.3333, 0.0698], ["N", 0.8333, 0.6667, 0.0698], ["N", 0.8333, 0.1667, 0.0698], ["Ga", 0.0, 0.5, 0.112], ["Ga", 0.1667, 0.8333, 0.112], ["Ga", 0.0, 0.0, 0.112], ["Ga", 0.1667, 0.3333, 0.112], ["Ga", 0.3333, 0.6667, 0.112], ["Ga", 0.3333, 0.1667, 0.112], ["Ga", 0.5, 0.5, 0.112], ["Ga", 0.6667, 0.8333, 0.112], ["Ga", 0.5, 0.0, 0.112], ["Ga", 0.6667, 0.3333, 0.112], ["Ga", 0.8333, 0.6667, 0.112], ["Ga", 0.8333, 0.1667, 0.112], ["N", 0.1667, 0.6667, 0.1258], ["N", 0.3333, 1.0, 0.1258], ["N", 0.1667, 0.1667, 0.1258], ["N", 0.3333, 0.5, 0.1258], ["N", 0.5, 0.8333, 0.1258], ["N", 0.5, 0.3333, 0.1258], ["N", 0.6667, 0.6667, 0.1258], ["N", 0.8333, 1.0, 0.1258], ["N", 0.6667, 0.1667, 0.1258], ["N", 0.8333, 0.5, 0.1258], ["N", 0.0, 0.8333, 0.1258], ["N", 1.0, 0.3333, 0.1258], ["Ga", 0.1667, 0.6667, 0.168], ["Ga", 0.3333, 1.0, 0.168], ["Ga", 0.1667, 0.1667, 0.168], ["Ga", 0.3333, 0.5, 0.168], ["Ga", 0.5, 0.8333, 0.168], ["Ga", 0.5, 0.3333, 0.168], ["Ga", 0.6667, 0.6667, 0.168], ["Ga", 0.8333, 1.0, 0.168], ["Ga", 0.6667, 0.1667, 0.168], ["Ga", 0.8333, 0.5, 0.168], ["Ga", 0.0, 0.8333, 0.168], ["Ga", 1.0, 0.3333, 0.168], ["N", 0.0, 0.5, 0.1818], ["N", 0.1667, 0.8333, 0.1818], ["N", 0.0, 0.0, 0.1818], ["N", 0.1667, 0.3333, 0.1818], ["N", 0.3333, 0.6667, 0.1818], ["N", 0.3333, 0.1667, 0.1818], ["N", 0.5, 0.5, 0.1818], ["N", 0.6667, 0.8333, 0.1818], ["N", 0.5, 0.0, 0.1818], ["N", 0.6667, 0.3333, 0.1818], ["N", 0.8333, 0.6667, 0.1818], ["N", 0.8333, 0.1667, 0.1818], ["Ga", 0.0, 0.5, 0.224], ["Ga", 0.1667, 0.8333, 0.224], ["Ga", 0.0, 0.0, 0.224], ["Ga", 0.1667, 0.3333, 0.224], ["Ga", 0.3333, 0.6667, 0.224], ["Ga", 0.3333, 0.1667, 0.224], ["Ga", 0.5, 0.5, 0.224], ["Ga", 0.6667, 0.8333, 0.224], ["Ga", 0.5, 0.0, 0.224], ["Ga", 0.6667, 0.3333, 0.224], ["Ga", 0.8333, 0.6667, 0.224], ["Ga", 0.8333, 0.1667, 0.224], ["N", 0.1667, 0.6667, 0.2378], ["N", 0.3333, 1.0, 0.2378], ["N", 0.1667, 0.1667, 0.2378], ["N", 0.3333, 0.5, 0.2378], ["N", 0.5, 0.8333, 0.2378], ["N", 0.5, 0.3333, 0.2378], ["N", 0.6667, 0.6667, 0.2378], ["N", 0.8333, 1.0, 0.2378], ["N", 0.6667, 0.1667, 0.2378], ["N", 0.8333, 0.5, 0.2378], ["N", 0.0, 0.8333, 0.2378], ["N", 1.0, 0.3333, 0.2378], ["H", 0.3333, 1.0, 0.2598], ["H", 0.1667, 0.1667, 0.2598], ["H", 0.3333, 0.5, 0.2598], ["H", 0.5, 0.8333, 0.2598], ["H", 0.6667, 0.6667, 0.2598], ["H", 0.6667, 0.1667, 0.2598], ["H", 0.8333, 0.5, 0.2598], ["H", 0.0, 0.8333, 0.2598], ["H", 1.0, 0.3333, 0.2598], ["O", 0.8303, 0.1912, 0.6457], ["Si", 0.6442, 0.0113, 0.7227], ["O", 0.9946, 0.0604, 0.792], ["Sc", 0.9472, 0.4595, 0.7206], ["O", 0.8504, 0.1688, 0.9625], ["O", 0.3527, 0.5249, 0.8516], ["Si", 0.512, 0.3141, 0.6547], ["Sc", 0.6879, 0.0205, 0.9358], ["O", 0.6203, 0.1188, 0.7026], ["Sc", 0.6012, 0.4576, 0.7805], ["Si", 0.8778, 0.7265, 0.7521], ["O", 0.7006, 0.8628, 0.9585], ["Sc", 0.8669, 0.8568, 0.934], ["Sc", 0.9867, 0.6766, 0.6664], ["O", 0.1317, 0.3244, 0.9614], ["O", 0.0099, 0.1053, 0.7069], ["O", 0.4237, 0.7593, 0.8015], ["Sc", 0.5204, 0.1773, 0.9401], ["Si", 0.52, 0.7031, 0.7859], ["Sc", 0.1492, 0.0467, 0.8727], ["O", 0.1619, 0.8286, 0.6431], ["O", 0.6862, 0.8205, 0.7831], ["O", 0.0722, 0.9203, 0.8328], ["Sc", 0.4125, 0.9954, 0.8863], ["O", 0.5179, 0.5667, 0.8003], ["Sc", 0.0151, 0.6522, 0.8771], ["O", 0.8385, 0.6725, 0.9567], ["O", 0.5291, 0.0387, 0.8518], ["O", 0.6477, 0.3152, 0.6398], ["Si", 0.2205, 0.7414, 0.941], ["O", 0.3685, 0.1711, 0.6453], ["Si", 0.1894, 0.8686, 0.8297], ["O", 0.0211, 0.9866, 0.9596], ["Sc", 0.0877, 0.6862, 0.7751], ["O", 0.9214, 0.8814, 0.7385], ["O", 0.5616, 0.3346, 0.6874], ["O", 0.8018, 0.1313, 0.8626], ["O", 0.6355, 0.7889, 0.643], ["O", 0.0797, 0.8604, 0.6923], ["O", 0.9175, 0.2928, 0.6972], ["O", 0.5069, 0.8965, 0.7409], ["O", 0.1453, 0.558, 0.7508], ["O", 0.696, 0.111, 0.807], ["O", 0.5964, 0.1047, 0.9102], ["O", 0.539, 0.1425, 0.7649], ["Si", 0.851, 0.0157, 0.8729], ["Si", 0.1314, 0.421, 0.7683], ["Sc", 0.9638, 0.1055, 0.7497], ["O", 0.487, 0.6626, 0.6955], ["O", 0.5968, 0.42, 0.8283], ["O", 0.9592, 0.3011, 0.9161], ["Si", 0.755, 0.4461, 0.8299], ["O", 0.6854, 0.9216, 0.7007], ["Sc", 0.3146, 0.9623, 0.6704], ["O", 0.4569, 0.6482, 0.7529], ["O", 0.1549, 0.3726, 0.648], ["O", 0.3041, 0.988, 0.8086], ["O", 0.1732, 0.4599, 0.8012], ["O", 0.2637, 0.1969, 0.8438], ["O", 0.1703, 0.5466, 0.6929], ["O", 0.2148, 0.3552, 0.7506], ["Sc", 0.6403, 0.6374, 0.6648], ["Sc", 0.1807, 0.9505, 0.7304], ["O", 0.0802, 0.6444, 0.9223], ["O", 0.7522, 0.3093, 0.8465], ["Sc", 0.1909, 0.1007, 0.8056], ["O", 0.1675, 0.8241, 0.9636], ["O", 0.7104, 0.6197, 0.7523], ["O", 0.5467, 0.0367, 0.9632], ["O", 0.8284, 0.6719, 0.644], ["Sc", 0.4035, 0.4036, 0.833], ["O", 0.8695, 0.4968, 0.6859], ["Si", 0.3111, 0.2861, 0.7586], ["O", 0.3202, 0.1017, 0.9023], ["Si", 0.1779, 0.5289, 0.6586], ["O", 0.3259, 0.6491, 0.6441], ["O", 0.2209, 0.8602, 0.864], ["O", 0.2469, 0.8485, 0.7574], ["Si", 0.9895, 0.3121, 0.9496], ["O", 0.1479, 0.7165, 0.817], ["O", 0.7777, 0.43, 0.7951], ["Sc", 0.5364, 0.2276, 0.7252], ["O", 0.2951, 0.6725, 0.9593], ["O", 0.9687, 0.6596, 0.7387], ["O", 0.7525, 0.3525, 0.7374], ["O", 0.9701, 0.3022, 0.7638], ["O", 0.7684, 0.0828, 0.7465], ["Sc", 0.8706, 0.5193, 0.9384], ["O", 0.8686, 0.587, 0.8454], ["Sc", 0.7572, 0.2854, 0.6751], ["Sc", 0.9155, 0.3522, 0.879], ["O", 0.7628, 0.7211, 0.6969], ["O", 0.3236, 0.873, 0.9211], ["O", 0.6761, 0.3521, 0.9585], ["O", 0.4652, 0.354, 0.7449], ["O", 0.9789, 0.0233, 0.6498], ["O", 0.0268, 0.8847, 0.9069], ["O", 0.8051, 0.9001, 0.8481], ["Sc", 0.1884, 0.985, 0.9359], ["O", 0.4802, 0.9742, 0.6451], ["O", 0.2051, 0.1178, 0.7555], ["O", 0.3523, 0.8256, 0.6922], ["O", 0.5036, 0.452, 0.6431], ["O", 0.3442, 0.0711, 0.7086], ["O", 0.8506, 0.4776, 0.8979], ["Sc", 0.8595, 0.877, 0.8089], ["O", 0.3434, 0.1431, 0.9612], ["O", 0.3454, 0.3007, 0.7929], ["O", 0.0796, 0.5241, 0.8637], ["O", 0.0466, 0.5369, 0.6431], ["O", 0.9397, 0.7584, 0.7852], ["O", 0.0169, 0.11, 0.8773], ["Sc", 0.3341, 0.686, 0.7218], ["Sc", 0.2481, 0.5945, 0.8329], ["Sc", 0.9894, 0.2029, 0.6711], ["O", 0.9728, 0.4429, 0.9638], ["Sc", 0.7547, 0.2422, 0.7721], ["O", 0.7819, 0.9528, 0.9051], ["Sc", 0.5071, 0.8299, 0.6683], ["Sc", 0.6354, 0.7379, 0.7271], ["Si", 0.6836, 0.1357, 0.8403], ["Sc", 0.4402, 0.9492, 0.7801], ["Sc", 0.9307, 0.915, 0.6896]]}, "structure_after_r2scan": {"lattice_angstrom": [[9.567, 5.524, 0.0], [-9.567, 5.524, 0.0], [0.0, 0.0, 46.383]], "sites_fractional": [["Ga", 0.0055, 0.5037, 0.6038], ["Ga", 0.1665, 0.8334, 0.6043], ["Ga", 0.9951, 0.001, 0.6103], ["Ga", 0.1667, 0.3383, 0.6065], ["Ga", 0.3352, 0.6691, 0.6039], ["Ga", 0.3341, 0.1647, 0.6049], ["Ga", 0.4994, 0.4947, 0.6026], ["Ga", 0.6646, 0.8289, 0.6049], ["Ga", 0.4986, 0.9991, 0.6056], ["Ga", 0.6683, 0.3315, 0.6013], ["Ga", 0.833, 0.6687, 0.6053], ["Ga", 0.8308, 0.1675, 0.6066], ["N", 0.1699, 0.6693, 0.5897], ["N", 0.3332, 0.0004, 0.5908], ["N", 0.1655, 0.1684, 0.5943], ["N", 0.3336, 0.4992, 0.5913], ["N", 0.5008, 0.8336, 0.5909], ["N", 0.4986, 0.3293, 0.5893], ["N", 0.6654, 0.663, 0.5905], ["N", 0.8315, 0.9998, 0.5928], ["N", 0.6657, 0.1629, 0.5905], ["N", 0.8372, 0.5025, 0.5913], ["N", 0.999, 0.8385, 0.5922], ["N", 0.0001, 0.3334, 0.5914], ["Ga", 0.1673, 0.6675, 0.5484], ["Ga", 0.3337, 0.0001, 0.5491], ["Ga", 0.1657, 0.1664, 0.5505], ["Ga", 0.3327, 0.4996, 0.549], ["Ga", 0.5003, 0.8337, 0.5491], ["Ga", 0.4992, 0.3323, 0.548], ["Ga", 0.667, 0.6666, 0.5487], ["Ga", 0.8337, 0.0002, 0.5502], ["Ga", 0.6666, 0.1649, 0.5488], ["Ga", 0.8347, 0.5014, 0.5489], ["Ga", 0.9998, 0.8351, 0.5499], ["Ga", 0.9998, 0.3329, 0.5493], ["N", 0.0, 0.5, 0.5351], ["N", 0.1667, 0.8333, 0.5351], ["N", 0.0, 0.0, 0.5351], ["N", 0.1667, 0.3333, 0.5351], ["N", 0.3333, 0.6667, 0.5351], ["N", 0.3333, 0.1667, 0.5351], ["N", 0.5, 0.5, 0.5351], ["N", 0.6667, 0.8333, 0.5351], ["N", 0.5, 0.0, 0.5351], ["N", 0.6667, 0.3333, 0.5351], ["N", 0.8333, 0.6667, 0.5351], ["N", 0.8333, 0.1667, 0.5351], ["Ga", 0.0, 0.5, 0.4929], ["Ga", 0.1667, 0.8333, 0.4929], ["Ga", 0.0, 0.0, 0.4929], ["Ga", 0.1667, 0.3333, 0.4929], ["Ga", 0.3333, 0.6667, 0.4929], ["Ga", 0.3333, 0.1667, 0.4929], ["Ga", 0.5, 0.5, 0.4929], ["Ga", 0.6667, 0.8333, 0.4929], ["Ga", 0.5, 0.0, 0.4929], ["Ga", 0.6667, 0.3333, 0.4929], ["Ga", 0.8333, 0.6667, 0.4929], ["Ga", 0.8333, 0.1667, 0.4929], ["N", 0.1667, 0.6667, 0.4791], ["N", 0.3333, 1.0, 0.4791], ["N", 0.1667, 0.1667, 0.4791], ["N", 0.3333, 0.5, 0.4791], ["N", 0.5, 0.8333, 0.4791], ["N", 0.5, 0.3333, 0.4791], ["N", 0.6667, 0.6667, 0.4791], ["N", 0.8333, 1.0, 0.4791], ["N", 0.6667, 0.1667, 0.4791], ["N", 0.8333, 0.5, 0.4791], ["N", 0.0, 0.8333, 0.4791], ["N", 1.0, 0.3333, 0.4791], ["Ga", 0.1667, 0.6667, 0.4369], ["Ga", 0.3333, 1.0, 0.4369], ["Ga", 0.1667, 0.1667, 0.4369], ["Ga", 0.3333, 0.5, 0.4369], ["Ga", 0.5, 0.8333, 0.4369], ["Ga", 0.5, 0.3333, 0.4369], ["Ga", 0.6667, 0.6667, 0.4369], ["Ga", 0.8333, 1.0, 0.4369], ["Ga", 0.6667, 0.1667, 0.4369], ["Ga", 0.8333, 0.5, 0.4369], ["Ga", 0.0, 0.8333, 0.4369], ["Ga", 1.0, 0.3333, 0.4369], ["N", 0.0, 0.5, 0.4231], ["N", 0.1667, 0.8333, 0.4231], ["N", 0.0, 0.0, 0.4231], ["N", 0.1667, 0.3333, 0.4231], ["N", 0.3333, 0.6667, 0.4231], ["N", 0.3333, 0.1667, 0.4231], ["N", 0.5, 0.5, 0.4231], ["N", 0.6667, 0.8333, 0.4231], ["N", 0.5, 0.0, 0.4231], ["N", 0.6667, 0.3333, 0.4231], ["N", 0.8333, 0.6667, 0.4231], ["N", 0.8333, 0.1667, 0.4231], ["Ga", 0.0, 0.5, 0.3809], ["Ga", 0.1667, 0.8333, 0.3809], ["Ga", 0.0, 0.0, 0.3809], ["Ga", 0.1667, 0.3333, 0.3809], ["Ga", 0.3333, 0.6667, 0.3809], ["Ga", 0.3333, 0.1667, 0.3809], ["Ga", 0.5, 0.5, 0.3809], ["Ga", 0.6667, 0.8333, 0.3809], ["Ga", 0.5, 0.0, 0.3809], ["Ga", 0.6667, 0.3333, 0.3809], ["Ga", 0.8333, 0.6667, 0.3809], ["Ga", 0.8333, 0.1667, 0.3809], ["N", 0.1667, 0.6667, 0.3671], ["N", 0.3333, 1.0, 0.3671], ["N", 0.1667, 0.1667, 0.3671], ["N", 0.3333, 0.5, 0.3671], ["N", 0.5, 0.8333, 0.3671], ["N", 0.5, 0.3333, 0.3671], ["N", 0.6667, 0.6667, 0.3671], ["N", 0.8333, 1.0, 0.3671], ["N", 0.6667, 0.1667, 0.3671], ["N", 0.8333, 0.5, 0.3671], ["N", 0.0, 0.8333, 0.3671], ["N", 1.0, 0.3333, 0.3671], ["H", 0.3333, 1.0, 0.3451], ["H", 0.1667, 0.1667, 0.3451], ["H", 0.3333, 0.5, 0.3451], ["H", 0.5, 0.8333, 0.3451], ["H", 0.6667, 0.6667, 0.3451], ["H", 0.6667, 0.1667, 0.3451], ["H", 0.8333, 0.5, 0.3451], ["H", 0.0, 0.8333, 0.3451], ["H", 1.0, 0.3333, 0.3451], ["Ga", 0.9992, 0.4941, 0.0021], ["Ga", 0.1694, 0.8334, 0.0006], ["Ga", 0.0007, 0.0015, 0.9997], ["Ga", 0.1621, 0.3293, 0.9995], ["Ga", 0.3279, 0.6679, 0.9977], ["Ga", 0.3328, 0.165, 0.0004], ["Ga", 0.5004, 0.5006, 0.0062], ["Ga", 0.6673, 0.8373, 0.9974], ["Ga", 0.5015, 0.0035, 0.0005], ["Ga", 0.6709, 0.3369, 0.9978], ["Ga", 0.8365, 0.6706, 0.9969], ["Ga", 0.8312, 0.1644, 0.0019], ["N", 0.1634, 0.6644, 0.0143], ["N", 0.3341, 0.9997, 0.0148], ["N", 0.1678, 0.1675, 0.0139], ["N", 0.3315, 0.5007, 0.0122], ["N", 0.4983, 0.8316, 0.0125], ["N", 0.5021, 0.334, 0.0135], ["N", 0.6687, 0.6696, 0.0123], ["N", 0.8332, 0.9984, 0.0141], ["N", 0.6687, 0.1721, 0.0144], ["N", 0.8342, 0.504, 0.0128], ["N", 0.0011, 0.8333, 0.0132], ["N", 0.9992, 0.3298, 0.0158], ["Ga", 0.1663, 0.6668, 0.0561], ["Ga", 0.3335, 0.9996, 0.0562], ["Ga", 0.1664, 0.1665, 0.0557], ["Ga", 0.3311, 0.5002, 0.0559], ["Ga", 0.4999, 0.8331, 0.055], ["Ga", 0.5006, 0.3316, 0.0562], ["Ga", 0.6695, 0.6695, 0.0557], ["Ga", 0.8336, 0.9998, 0.0558], ["Ga", 0.6671, 0.1678, 0.056], ["Ga", 0.833, 0.5008, 0.0552], ["Ga", 0.0002, 0.8331, 0.0553], ["Ga", 0.9996, 0.3325, 0.0568], ["N", 0.0, 0.5, 0.0698], ["N", 0.1667, 0.8333, 0.0698], ["N", 0.0, 0.0, 0.0698], ["N", 0.1667, 0.3333, 0.0698], ["N", 0.3333, 0.6667, 0.0698], ["N", 0.3333, 0.1667, 0.0698], ["N", 0.5, 0.5, 0.0698], ["N", 0.6667, 0.8333, 0.0698], ["N", 0.5, 0.0, 0.0698], ["N", 0.6667, 0.3333, 0.0698], ["N", 0.8333, 0.6667, 0.0698], ["N", 0.8333, 0.1667, 0.0698], ["Ga", 0.0, 0.5, 0.112], ["Ga", 0.1667, 0.8333, 0.112], ["Ga", 0.0, 0.0, 0.112], ["Ga", 0.1667, 0.3333, 0.112], ["Ga", 0.3333, 0.6667, 0.112], ["Ga", 0.3333, 0.1667, 0.112], ["Ga", 0.5, 0.5, 0.112], ["Ga", 0.6667, 0.8333, 0.112], ["Ga", 0.5, 0.0, 0.112], ["Ga", 0.6667, 0.3333, 0.112], ["Ga", 0.8333, 0.6667, 0.112], ["Ga", 0.8333, 0.1667, 0.112], ["N", 0.1667, 0.6667, 0.1258], ["N", 0.3333, 1.0, 0.1258], ["N", 0.1667, 0.1667, 0.1258], ["N", 0.3333, 0.5, 0.1258], ["N", 0.5, 0.8333, 0.1258], ["N", 0.5, 0.3333, 0.1258], ["N", 0.6667, 0.6667, 0.1258], ["N", 0.8333, 1.0, 0.1258], ["N", 0.6667, 0.1667, 0.1258], ["N", 0.8333, 0.5, 0.1258], ["N", 0.0, 0.8333, 0.1258], ["N", 1.0, 0.3333, 0.1258], ["Ga", 0.1667, 0.6667, 0.168], ["Ga", 0.3333, 1.0, 0.168], ["Ga", 0.1667, 0.1667, 0.168], ["Ga", 0.3333, 0.5, 0.168], ["Ga", 0.5, 0.8333, 0.168], ["Ga", 0.5, 0.3333, 0.168], ["Ga", 0.6667, 0.6667, 0.168], ["Ga", 0.8333, 1.0, 0.168], ["Ga", 0.6667, 0.1667, 0.168], ["Ga", 0.8333, 0.5, 0.168], ["Ga", 0.0, 0.8333, 0.168], ["Ga", 1.0, 0.3333, 0.168], ["N", 0.0, 0.5, 0.1818], ["N", 0.1667, 0.8333, 0.1818], ["N", 0.0, 0.0, 0.1818], ["N", 0.1667, 0.3333, 0.1818], ["N", 0.3333, 0.6667, 0.1818], ["N", 0.3333, 0.1667, 0.1818], ["N", 0.5, 0.5, 0.1818], ["N", 0.6667, 0.8333, 0.1818], ["N", 0.5, 0.0, 0.1818], ["N", 0.6667, 0.3333, 0.1818], ["N", 0.8333, 0.6667, 0.1818], ["N", 0.8333, 0.1667, 0.1818], ["Ga", 0.0, 0.5, 0.224], ["Ga", 0.1667, 0.8333, 0.224], ["Ga", 0.0, 0.0, 0.224], ["Ga", 0.1667, 0.3333, 0.224], ["Ga", 0.3333, 0.6667, 0.224], ["Ga", 0.3333, 0.1667, 0.224], ["Ga", 0.5, 0.5, 0.224], ["Ga", 0.6667, 0.8333, 0.224], ["Ga", 0.5, 0.0, 0.224], ["Ga", 0.6667, 0.3333, 0.224], ["Ga", 0.8333, 0.6667, 0.224], ["Ga", 0.8333, 0.1667, 0.224], ["N", 0.1667, 0.6667, 0.2378], ["N", 0.3333, 1.0, 0.2378], ["N", 0.1667, 0.1667, 0.2378], ["N", 0.3333, 0.5, 0.2378], ["N", 0.5, 0.8333, 0.2378], ["N", 0.5, 0.3333, 0.2378], ["N", 0.6667, 0.6667, 0.2378], ["N", 0.8333, 1.0, 0.2378], ["N", 0.6667, 0.1667, 0.2378], ["N", 0.8333, 0.5, 0.2378], ["N", 0.0, 0.8333, 0.2378], ["N", 1.0, 0.3333, 0.2378], ["H", 0.3333, 1.0, 0.2598], ["H", 0.1667, 0.1667, 0.2598], ["H", 0.3333, 0.5, 0.2598], ["H", 0.5, 0.8333, 0.2598], ["H", 0.6667, 0.6667, 0.2598], ["H", 0.6667, 0.1667, 0.2598], ["H", 0.8333, 0.5, 0.2598], ["H", 0.0, 0.8333, 0.2598], ["H", 1.0, 0.3333, 0.2598], ["O", 0.8361, 0.1965, 0.6456], ["Si", 0.648, 0.0193, 0.7223], ["O", 0.9937, 0.0663, 0.7921], ["Sc", 0.9506, 0.4626, 0.7215], ["O", 0.8401, 0.1666, 0.9615], ["O", 0.3502, 0.5336, 0.8529], ["Si", 0.5125, 0.3195, 0.655], ["Sc", 0.6699, 0.0137, 0.9351], ["O", 0.6206, 0.1245, 0.702], ["Sc", 0.5938, 0.4626, 0.7818], ["Si", 0.8774, 0.7306, 0.7528], ["O", 0.6909, 0.8601, 0.9584], ["Sc", 0.857, 0.8578, 0.934], ["Sc", 0.9884, 0.6811, 0.667], ["O", 0.122, 0.3149, 0.9612], ["O", 0.0141, 0.1076, 0.7073], ["O", 0.4212, 0.7651, 0.8013], ["Sc", 0.5118, 0.182, 0.9388], ["Si", 0.5179, 0.7083, 0.7863], ["Sc", 0.1463, 0.0472, 0.8732], ["O", 0.1628, 0.8318, 0.6432], ["O", 0.6841, 0.8254, 0.7823], ["O", 0.0693, 0.9263, 0.8333], ["Sc", 0.4093, 0.9824, 0.8872], ["O", 0.5166, 0.575, 0.802], ["Sc", 0.0106, 0.6492, 0.8762], ["O", 0.8398, 0.6762, 0.9566], ["O", 0.5208, 0.0318, 0.8518], ["O", 0.6484, 0.3181, 0.6407], ["Si", 0.2309, 0.7396, 0.9387], ["O", 0.371, 0.1747, 0.6453], ["Si", 0.1858, 0.8733, 0.8302], ["O", 0.0097, 0.9885, 0.9605], ["Sc", 0.095, 0.6998, 0.7747], ["O", 0.9124, 0.8833, 0.7391], ["O", 0.5586, 0.3512, 0.6877], ["O", 0.7945, 0.1285, 0.8615], ["O", 0.6334, 0.7854, 0.6435], ["O", 0.0775, 0.8639, 0.6927], ["O", 0.9218, 0.2953, 0.6976], ["O", 0.5137, 0.9, 0.7406], ["O", 0.1518, 0.5683, 0.7514], ["O", 0.6795, 0.1082, 0.8062], ["O", 0.5947, 0.111, 0.9099], ["O", 0.5376, 0.1469, 0.7634], ["Si", 0.8426, 0.0126, 0.8723], ["Si", 0.1327, 0.4295, 0.769], ["Sc", 0.9658, 0.1139, 0.7497], ["O", 0.4917, 0.6711, 0.6963], ["O", 0.5878, 0.4203, 0.8299], ["O", 0.9603, 0.3032, 0.9153], ["Si", 0.7444, 0.4431, 0.8304], ["O", 0.6922, 0.9316, 0.7002], ["Sc", 0.318, 0.9657, 0.6703], ["O", 0.4575, 0.6498, 0.7534], ["O", 0.157, 0.3755, 0.6476], ["O", 0.3011, 0.9924, 0.8092], ["O", 0.1781, 0.4639, 0.8017], ["O", 0.2614, 0.2014, 0.8449], ["O", 0.1747, 0.5483, 0.6928], ["O", 0.2102, 0.3575, 0.7511], ["Sc", 0.6321, 0.6336, 0.6676], ["Sc", 0.1835, 0.9615, 0.7298], ["O", 0.081, 0.6545, 0.922], ["O", 0.742, 0.3055, 0.8464], ["Sc", 0.1896, 0.1069, 0.8064], ["O", 0.1979, 0.8449, 0.9606], ["O", 0.7103, 0.6231, 0.7537], ["O", 0.5329, 0.0372, 0.9623], ["O", 0.8273, 0.6729, 0.645], ["Sc", 0.3978, 0.4103, 0.8341], ["O", 0.8755, 0.5, 0.6863], ["Si", 0.3092, 0.2911, 0.7591], ["O", 0.3196, 0.0876, 0.9055], ["Si", 0.1802, 0.5318, 0.6585], ["O", 0.3275, 0.6524, 0.644], ["O", 0.2132, 0.8637, 0.8647], ["O", 0.2508, 0.8621, 0.7572], ["Si", 0.9826, 0.3082, 0.9489], ["O", 0.1441, 0.721, 0.8176], ["O", 0.7629, 0.4271, 0.7954], ["Sc", 0.5376, 0.237, 0.7245], ["O", 0.281, 0.6563, 0.9599], ["O", 0.9692, 0.6646, 0.7394], ["O", 0.7532, 0.3558, 0.7365], ["O", 0.9696, 0.3164, 0.764], ["O", 0.7719, 0.0929, 0.7461], ["Sc", 0.8711, 0.5217, 0.9379], ["O", 0.8617, 0.5844, 0.8452], ["Sc", 0.7658, 0.2907, 0.6752], ["Sc", 0.9075, 0.3475, 0.8785], ["O", 0.7606, 0.7241, 0.6983], ["O", 0.3543, 0.8343, 0.9166], ["O", 0.6725, 0.355, 0.9579], ["O", 0.4628, 0.3589, 0.7455], ["O", 0.9793, 0.0259, 0.6497], ["O", 0.0219, 0.8958, 0.9083], ["O", 0.7948, 0.8964, 0.8476], ["Sc", 0.1759, 0.9966, 0.9382], ["O", 0.4818, 0.9763, 0.6447], ["O", 0.2046, 0.1233, 0.756], ["O", 0.355, 0.8297, 0.6921], ["O", 0.5035, 0.4553, 0.6423], ["O", 0.3463, 0.0791, 0.7076], ["O", 0.8487, 0.4775, 0.8975], ["Sc", 0.858, 0.882, 0.8084], ["O", 0.3391, 0.1558, 0.9615], ["O", 0.3441, 0.3072, 0.7935], ["O", 0.0712, 0.5197, 0.8629], ["O", 0.0481, 0.5389, 0.6432], ["O", 0.9435, 0.7676, 0.7855], ["O", 0.0089, 0.1061, 0.876], ["Sc", 0.3392, 0.6886, 0.7214], ["Sc", 0.2456, 0.5996, 0.8335], ["Sc", 0.9946, 0.2062, 0.6715], ["O", 0.9688, 0.441, 0.9631], ["Sc", 0.7517, 0.2489, 0.7718], ["O", 0.7741, 0.9531, 0.9047], ["Sc", 0.5135, 0.8375, 0.6687], ["Sc", 0.6425, 0.7514, 0.7296], ["Si", 0.6737, 0.1322, 0.84], ["Sc", 0.4439, 0.9584, 0.7803], ["Sc", 0.9265, 0.9166, 0.6898]]}, "definitions": "The barrier for holes is the channel's valence edge less the insulator's, and that for electrons is the insulator's conduction edge less the channel's. By our own rule, the glass's valence edge passes over one filled level for every 20 anions, which in oxides usually puts it 0.2 to 0.7 eV under the highest, and with nitrogen can put it further. Its conduction edge passes over up to as many empty levels that are spread over fewer than ten atoms.", "run_times": ["r²SCAN and HSE06 on the channel's crystal (4 atoms): 11 s on 16 vCPUs (Intel Xeon).", "melt, quench and vibrations of the glass with PET-MAD, 6 runs (106 atoms): 912 to 1,011 s each on 4 vCPUs (Intel Xeon).", "r²SCAN relaxation of the glass in the DFT code, 6 runs (106 atoms): 208 to 504 s each on 16 vCPUs (AMD EPYC, Intel Xeon).", "levels of the glass in the DFT code, once with HSE06 and twice with dielectric-dependent PBE0, 6 runs (106 atoms): 251 to 939 s each on 16 vCPUs (AMD EPYC, Intel Xeon).", "melt and quench of the insulator on the channel with PET-MAD, 10 runs (291 atoms): 1,056 to 1,921 s each on 16 vCPUs (AMD EPYC, Intel Xeon).", "r²SCAN relaxation of the stack in the DFT code, 10 runs (381 atoms): 415 to 1,038 s each on 16 vCPUs (AMD EPYC, Intel Xeon)."]}